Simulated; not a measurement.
{"formula": "Tl3PaPu3S8", "space_group": "R-3m", "property": "altermagnetism and spin splitting", "method": {"name": "r²SCAN+rVV10", "program": "dft", "known_error": "Its classing of a given order agreed with a second analysis for all 137 antiferromagnets in our tests, so it is as sure as the calculated order and structure."}, "notes": ["These values belong to the calculated collinear order, which may well not be the real one, and another order would have others.", "The values leave out spin–orbit coupling.", "The remaining notes are on the crystal's structure and ground state.", "Few compounds of Pa have been made, so a missing competing phase is likelier than usual.", "A partly filled 5f shell has several states in r²SCAN, and a calculation can end in one that is up to 0.1 eV per atom above the lowest, with another gap and another ranking of the magnetic orders.", "The moments on protactinium and plutonium are the spins alone, without the orbital moment, which opposes the spin and is usually as large or larger. The real moments on protactinium and plutonium, and their order, may be quite different, or they may vanish. With five 5f electrons plutonium's real moment is about 1 μB at most, and with six it is zero, so a larger spin here doesn't mean a larger real moment.", "r²SCAN puts the filled 5f levels of protactinium and plutonium too high and the empty ones too low, so the real gap may be much wider than r²SCAN's.", "r²SCAN+rVV10 can choose the wrong magnetic order, or give one to a crystal that really has none."], "caution": "The crystal's structure or ground state is in some doubt; see the notes after the results.", "structure": {"cell": {"a": 8.19, "c": 22.161}, "sites": [["Tl", "9d", 0.5, 0, 0.5], ["Pa", "3a", 0, 0, 0], ["Pu", "9e", 0.5, 0, 0], ["S", "6c", 0, 0, 0.2671], ["S", "18h", 0.1615, 0.8385, 0.0661]], "relaxed_in": "r²SCAN+rVV10", "starting_structure": "a calculated one from the Alexandria database"}, "values": {"is_altermagnet": false, "largest_spin_moment_within_a_sphere_μB": 4.76}, "ground_state": {"method": "r²SCAN+rVV10", "program": "dft", "energy_above_hull_meV_per_atom": 36, "magnetic_order": "antiferromagnetic", "kind_of_order_is_decided_in_this_method": false}, "notes_on_the_results": {"notes": ["In the calculated order, spins are parallel out to 7.09 Å, and opposed in all of the Pa–Pu pairs at 7.76 Å and in all of the Pu–Pu pairs at 7.76 Å. The real crystal's pattern can be another.", "It isn't an altermagnet, since a translation takes one spin's atoms to the other's, which makes the two spins' bands the same at every k-point. None of the orders that were searched is one.", "The remaining notes are on the crystal's structure and ground state.", "The magnetic order is undecided, since the lowest states are too close to rank with confidence.", "The ground state's band edges weren't searched for again with spin–orbit coupling, so its gap with that may be too wide."]}}